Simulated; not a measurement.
{"molecule": "SbHBr2", "what": "The cross section and rate for the ionisation of dibromohydridoantimony by electrons, with its polarisability, in the gas", "formula": "HBr2Sb", "about": "Each species is calculated as one molecule in vacuum, in its lowest form found. Molecules are chosen to fill series, and some have never been made.", "series": ["The ions of MHBr2, in the gas", "The ions of SbBr2X, in the gas", "The ions of SbHX2, in the gas", "The ions of SbH₃₋ₙBrₙ, in the gas", "The ions of SbHBrₙ, in the gas"], "method": {"structure": "The lowest form found of the neutral, a singlet, from starts that the learned potential OrbMol-v2 proposed. It was relaxed in ωB97X-D3(BJ), in PySCF.", "cross_section": "The binary-encounter-Bethe (BEB) model of Kim and Rudd (Phys. Rev. A 50, 3954), a formula with no fitted constant, on the binding and kinetic energies of Hartree–Fock orbitals from PySCF 2.15.1. Those are in def2-TZVP. The level with the largest share (92%) of the orbital that ωB97X-D3(BJ)'s ion lacks is moved to ωB97M-V's vertical ionisation energy, as is any that lies above that, and the others keep Hartree–Fock's energies, which are often too deep. The rates depend strongly on those levels, so they're rougher than the peak. It's the total over all the ions that a collision gives, but leaves out excitation followed by autoionisation. Orbitals of like energies are listed together. Atoms beyond Ne have that basis uncontracted, and SBKJC core potentials, after Huo and Kim (Chem. Phys. Lett. 319, 576). Ionisation from those cores is left out.", "on_G₀W₀'s_levels": "The same sum, on ωB97X-D3(BJ)'s orbitals in that basis, with their binding energies from PySCF's G₀W₀ (density-fitted, by analytic continuation), and with no level moved. Each estimates a band of the photoelectron spectrum, without spin–orbit coupling, though beyond about 20 eV a real band often breaks up into satellites. Levels that DFT puts deeper than 40 eV only keep DFT's energies, and are marked so. A level's make-up is Löwdin's, in the free atoms' orbitals.", "dipole_and_polarisability": "ωB97M-V without its VV10 term, in PySCF, with all electrons in x2c-TZVPPall and diffuse functions. The polarisability is the electronic part alone, from the dipole in small static fields."}, "checks_against_measurements": ["On 13 measured peak cross sections of main-group molecules (etchants, CO2 and halides of Si, Ga, Ge and Sn), BEB on Hartree–Fock's levels is off by a mean of 1.54 Å² (20.6%), and it misses the limits that were set beforehand (20% in values, 50% in their differences, and 85% of those with the right sign). Its mean signed error is -9.8%, and its largest is 3.71 Å². Its differences between related molecules are 38% off, and 10 of the 11 that are clearly not zero have the right sign. On those 13, BEB on G₀W₀'s levels is off by 22.7%, and misses the limits too. On 7 more (alcohols, oxides of nitrogen and C2H2), which are too few to judge, the two are off by 12.5% and 20.6%, or 16.1% and 19.5% with a rough value for SiMe4.", "The rates, and the cross sections away from the peak, aren't checked.", "On 240 measured photoelectron bands up to 20 eV, of 50 small closed-shell molecules with no metal (matched in order), G₀W₀ is off by a mean of 0.24 eV (1.6%) and at most 1.0 eV, which passes the limit of 3% that was set beforehand. On 58 measured first bands of closed shells, many with heavy atoms, G₀W₀ is off by a mean of 0.15 eV (1.3%) and at most 0.5 eV, which passes the limit of 3% that was set beforehand. Radicals' aren't checked.", "On 16 measured polarisabilities (of hydrides, halides, three metallocenes and OsO4), ωB97M-V is off by a mean of 0.31 Å³ (3.6%), which passes the limit of 6% that was set beforehand, as do its trends. It had no case like this one, so this counts as unchecked."], "vertical_ionisation_energy_eV": {"ωB97M-V": 9.77, "PBE0-D3(BJ)": 9.57, "r²SCAN-D4": 9.45, "B2GP-PLYP-D3(BJ)": 9.67, "CCSD(T)": 9.74}, "Hartree–Fock_orbitals_[binding_eV,kinetic_eV,electrons]": [[10.0, 15.8, 2, "moved to the ionisation energy"], [11.2, 18.8, 2], [11.5, 17.8, 4], [12.6, 14.7, 2], [13.4, 16.3, 2], [13.9, 13.5, 2], [20.1, 10.4, 2], [27.8, 13.3, 2], [28.5, 11.7, 2]], "BEB_cross_section_Å²": {"10 eV": 0.0446, "12 eV": 0.68, "15 eV": 2.87, "20 eV": 6.25, "30 eV": 10.2, "50 eV": 12.6, "70 eV": 12.6, "100 eV": 11.6, "200 eV": 8.53, "500 eV": 4.71, "1000 eV": 2.78}, "its_peak": {"eV": 59, "Å²": 12.7}, "BEB_rate_coefficient_for_Maxwellian_electrons_m³_per_s": {"kT = 2 eV": {"value": 4.3e-16, "with_the_methods'_highest_and_lowest_ionisation_energies": [4.3e-16, 4.8e-16]}, "kT = 3 eV": {"value": 3.5e-15, "with_the_methods'_highest_and_lowest_ionisation_energies": [3.5e-15, 3.8e-15]}, "kT = 5 eV": {"value": 2.2e-14, "with_the_methods'_highest_and_lowest_ionisation_energies": [2.2e-14, 2.3e-14]}, "kT = 10 eV": {"value": 1e-13, "with_the_methods'_highest_and_lowest_ionisation_energies": [1e-13, 1.1e-13]}}, "on_G₀W₀'s_levels": {"G₀W₀_levels_[binding_eV,kinetic_eV,electrons,make-up]": [[9.8, 16.6, 2, "52% Br 4p, 26% Sb 5p"], [10.6, 19.0, 2, "99% Br 4p"], [10.9, 17.9, 4, "94% Br 4p"], [11.9, 14.3, 2, "69% Br 4p, 24% Sb 5p"], [12.8, 16.3, 2, "74% Br 4p, 21% Sb 5p"], [13.2, 13.5, 2, "36% Br 4p, 34% Sb 5p"], [18.4, 10.7, 2, "55% Sb 5s"], [24.0, 13.5, 2, "92% Br 4s"], [24.5, 11.7, 2, "81% Br 4s"]], "BEB_cross_section_Å²": {"10 eV": 0.0312, "12 eV": 0.949, "15 eV": 3.53, "20 eV": 7.17, "30 eV": 11.4, "50 eV": 13.8, "70 eV": 13.7, "100 eV": 12.6, "200 eV": 9.18, "500 eV": 5.04, "1000 eV": 2.97}, "its_peak": {"eV": 57, "Å²": 13.9}, "BEB_rate_coefficient_for_Maxwellian_electrons_m³_per_s": {"kT = 2 eV": 5.3e-16, "kT = 3 eV": 4.2e-15, "kT = 5 eV": 2.6e-14, "kT = 10 eV": 1.2e-13}, "agreement": "Its first level, at 9.83 eV, is within 1% of ωB97M-V's vertical ionisation energy without its spin–orbit shift. Its peak is 10% above that on Hartree–Fock's levels, and its rate at kT = 3 eV is 20% above theirs."}, "in_ωB97M-V": {"dipole_moment_D": 2.35, "mean_polarisability_Å³": 13.0}, "atoms_in_ωB97X-D3(BJ)_Å": "Sb 0.000 0.000 0.000; H 1.488 -0.759 -0.334; Br 1.064 2.200 0.411; Br -0.055 -0.845 2.330", "run_times": ["ωB97X-D3(BJ) relaxations of a neutral species, with its vibrations, and its single points in four functionals and with spin–orbit coupling, and its ions at that structure, its Hartree–Fock orbitals and its dipole in small fields, in PySCF (4 atoms): 418 s on 4 vCPUs (AMD EPYC).", "ωB97X-D3(BJ) single points of a neutral and its cation, with the neutral's Hartree–Fock orbitals and G0W0 levels, in PySCF (4 atoms): 60 s on 4 vCPUs (AMD EPYC)."]}